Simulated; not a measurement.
{"formula": "SiI4", "space_group": "Pa-3", "property": "relaxed structure and ground state", "method": {"name": "PBE0", "program": "dft", "in_general": "The crystal is relaxed with density functional theory in a plane-wave PAW code, using PBE0, a hybrid functional with a quarter of exact exchange, with spin. DFT starts from a learned potential's guess (PET-MAD or PET-OMat) where that lies near the starting structure, and from the starting structure too where the guess goes far. A few collinear magnetic orders are tried wherever a moment survives, and the relaxation keeps the starting symmetry unless such an order lowers it. All this is at 0 K, for perfectly ordered crystals, without zero-point energy, spin–orbit coupling, a Hubbard U or long-range dispersion forces. Here r²SCAN relaxes each crystal first and searches its magnetic orders. PBE0 then relaxes it again on a coarser k-mesh, and its energy is corrected to the usual mesh by the change that r²SCAN shows between the two. In HSE06, where we tested it, that leaves an error of about 2 meV per atom in an insulator, and up to 20 in a metal. Where both functionals give a crystal no moments and a gap of over 0.15 eV, and r²SCAN shows that the coarser mesh displaces its structure, that is corrected in the same way.", "caveats": ["PBE0 is meant for wide gaps. In our tests, those that it put under 5 eV were 0.5 eV too wide on average, though ZnO's and AgCl's were a little too narrow.", "Spin–orbit coupling, which is left out, may narrow this gap. In our tests on 207 iodides, pooled over methods from PBE and r²SCAN to hybrids and G₀W₀, it took 0.2 eV off the gap in the median, and up to 0.5."]}, "caution": "Some of these results are doubtful; see the notes after them.", "structure": {"cell": {"a": 12.978}, "sites": [["Si", "8c", 0.134, 0.134, 0.134], ["I", "8c", 0.2421, 0.2421, 0.2421], ["I", "24d", 0.0152, 0.2416, 0.0365]], "relaxed_in": "PBE0", "starting_structure": "a measured one from the Crystallography Open Database", "before_relaxation": {"space_group": "Pa-3", "cell": {"a": 11.98}, "sites": [["Si", "8c", 0.1307, 0.1307, 0.1307], ["I", "8c", 0.2471, 0.2471, 0.2471], ["I", "24d", 0.0081, 0.248, 0.02]]}}, "values": {"volume_Å3_per_atom": 54.65, "density_g_per_cm3": 3.26, "formation_energy_eV_per_atom": -0.462, "band_gap_eV": 4.75, "least_direct_gap_eV": 4.75, "magnetic_order": "none"}, "measured": ["Measured at an unlisted temperature: a = 11.980 Å (Monatshefte für Chemie 131, 813, 2000; COD 1525681). The relaxed volume is 27.1% larger. In the measured cell, the relaxed fractional coordinates put every atom within 0.23 Å of its measured place."], "notes_on_the_results": {"notes": ["Relaxed SiI₄: space group Pa-3, 40 atoms in the primitive cell, 54.65 Å³ per atom, 3.26 g/cm³", "Neighbours: Si has 4 I at 2.43 Å [SiI₄ tetrahedron]. I1 has 1 Si at 2.43 Å. I2 has 1 Si at 2.43 Å.", "The strongest bonds, judged by their lengths, form separate SiI₄ groups, and the shortest contact between those is I–I at 4.56 Å.", "Formation energy: −0.462 eV per atom, from Si (space group Fd-3m) and solid I₂ (space group Cmce).", "Magnetism: no moments.", "r²SCAN had relaxed the crystal to 46.59 Å³ per atom.", "Band gap (PBE0): 4.75 eV, direct, at Γ. Spin–orbit coupling, which is left out, may narrow this gap. In our tests on 207 iodides, pooled over methods from PBE and r²SCAN to hybrids and G₀W₀, it took 0.2 eV off the gap in the median, and up to 0.5. On this structure r²SCAN's gap is 3.41 eV, and direct. PBE0 is meant for wide gaps. In our tests, those that it put under 5 eV were 0.5 eV too wide on average, though ZnO's and AgCl's were a little too narrow."], "on_the_method": {"caveats": ["Its layers, chains or molecules are all but unbound in this functional, so its volume probably depends on where the relaxation stopped."]}}, "run_times": {"this_calculation": ["r²SCAN single point, 2 runs (40 atoms): 23 s (4 k-points) and 1.9 min (2×2×2 k-mesh, spin-polarised) on 4 vCPUs.", "r²SCAN single point (40 atoms, 3×3×3 k-mesh): 13 s on 16 vCPUs (AMD EPYC).", "r²SCAN relaxation (40 atoms, 2×2×2 k-mesh, 6 steps): 2.1 min on 4 vCPUs (Intel Xeon 6975P-C).", "r²SCAN relaxation (40 atoms, 3×3×3 k-mesh, 2 steps): 27 s on 16 vCPUs (Intel Xeon).", "PBE0 relaxation (40 atoms, 4 k-points, 6 steps): 1.9 min on 32 vCPUs (AMD EPYC).", "r²SCAN single point with band energies, 2 runs (40 atoms, 4 k-points): 15 s (bands at 6 k-points) and 17 s (bands at 2 k-points) on 16 vCPUs.", "PBE0 single point (40 atoms, 4 k-points): 29 s on 32 vCPUs (AMD EPYC).", "Together these used 1.9 vCPU-hours."]}}